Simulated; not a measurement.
{"formula": "PaAs2", "space_group": "P4/nmm", "property": "orbital make-up of the electronic states", "method": {"name": "r²SCAN, with Löwdin's projections of the states", "program": "our DFT code", "known_error": "In our tests on 61 crystals, our DFT code and VASP agreed within 0.05 eV on a centre and 1 point on a share nine times in ten, but another choice of orbitals often changes a share by 10 to 60% of itself, and typically moves a centre by 0.1 eV, or by 0.3 for an early metal's d and 0.7 for a metal's p."}, "notes": ["Our DFT code projects the states on free atoms' orbitals, made orthogonal by Löwdin's method, and our own script averages over energy, so counts and shares are approximate.", "A shell's centre is the mean energy of the middle 80% of its filled states, over all its element's atoms, and its marks are the means around their 10% and 90% points. Its count includes its share of the bonds, so a formally empty shell has one too.", "Energies are from the Fermi level, and states are counted down to −12 eV, or −17 for Pa 6d, As 4s and As 4p. A shell may have gaps between its marks, so its centre is a mean and needn't be a level. Weight in a distant band can pull a mark far out, and the centre too.", "In reality the 5f states of Pa are much changed by spin–orbit coupling and by correlation, which are left out, so their figures are only a rough guide.", "Densities of states are of both spins, and are converged to about 5%, except beside narrow peaks and in dips. Those at the Fermi level are averaged over about 0.1 eV, so beside a steep edge they take in its tail.", "The rest of the states lies in shells that aren't named, such as most elements' outer s, or in no orbital, as between the atoms. Most metals' empty p shells aren't projected on, so their neighbours' counts and shares take in part of that weight.", "The d shell of Pa is wide enough to take in part of the neighbours' states, so its weight in the filled states and at the Fermi level can be too high.", "The remaining notes are on the crystal's structure and ground state.", "Few compounds of Pa have been made, so a missing competing phase is likelier than usual.", "DFT can miss strong correlation in the 5f bands of protactinium, so the real states at the Fermi level may be quite different."], "structure": {"origin_choice": 2, "cell": {"a": 4.007, "c": 8.165}, "sites": [["Pa", "2c", 0.25, 0.25, 0.2785], ["As", "2a", 0.75, 0.25, 0], ["As", "2c", 0.25, 0.25, 0.6385]], "relaxed_in": "r²SCAN", "starting_structure": "a calculated one from the Materials Project"}, "values": {"filled_shells": {"Pa 6d": {"electrons_per_atom": 3.0, "centre_eV": null, "lower_mark_eV": null, "upper_mark_eV": -1.7}, "Pa 5f": {"electrons_per_atom": 1.7, "centre_eV": -1.55, "lower_mark_eV": -4.1, "upper_mark_eV": -0.2}, "As 4s": {"electrons_per_atom": 1.5, "centre_eV": -10.84, "lower_mark_eV": -12.4, "upper_mark_eV": -7.5}, "As 4p": {"electrons_per_atom": 3.3, "centre_eV": -3.06, "lower_mark_eV": -5.5, "upper_mark_eV": -1.3}}, "states_at_the_fermi_level_per_eV_per_atom": 0.61, "mean_states_per_eV_per_atom_in_ranges_from_the_fermi_level": {"−1.5 to 0 eV": 0.43, "−0.3 to 0 eV": 0.43, "0 to 0.3 eV": 0.91, "0 to 1.5 eV": 2.66}, "shares_at_the_fermi_level_percent": {"Pa 5f": 68, "As 4p": 15, "Pa 6d": 14, "As 4s": 1, "the rest": 2}, "states_at_the_fermi_level_per_eV_per_atom_of_its_element": {"Pa 6d": 0.25, "Pa 5f": 1.24, "As 4s": 0.01, "As 4p": 0.14}}, "ground_state": {"method": "r²SCAN", "program": "our DFT code", "energy_above_hull_meV_per_atom": 0, "magnetic_order": "none"}, "notes_on_the_results": {"notes": ["Part of Pa 6d lies far down, among the s bands, which pull its lower mark down to −10.9 eV, and can pull its centre too, which comes out at −4.30 eV, so neither is given as a value.", "Within 1.5 eV of the Fermi level the density of states, per eV and atom and averaged over about 0.1 eV, is highest (5.54) at +0.75 eV. It stays above half of that from +0.58 to +0.97 eV. Within 1.5 eV of the Fermi level it is lowest (0.33) at −1.05 eV."]}, "run_times": {"this_property": ["Our DFT code, r²SCAN single point with density of states (6 atoms, 405 k-points, 2,048-point k-mesh for the density of states): 33 s on 4 vCPUs (AMD EPYC)."]}}